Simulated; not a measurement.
{"subject": "Diffusion of one B adatom on monolayer 1T-PtS₂", "series": ["Adatoms on monolayer 1T-PtS₂, in which the adatom changes", "B adatoms on free-standing monolayers, in which the monolayer changes"], "substrate": "The cell has Pt₁₆S₃₂ and one adatom, in 14.09 × 14.09 Å at 60°, and is 18.0 Å high. The sheet is free-standing, with no atom held, and its unstrained r²SCAN+rVV10 lattice constant is 3.523 Å. The clean slab was relaxed in each semilocal method, also from one random shake, which found nothing lower by over 0.02 eV.", "method": {"r²SCAN+rVV10": "Plane-wave PAW in the DFT code, with a cutoff of 570 eV (the middle of a smooth one), 2 × 2 k-points centred on Γ, Gaussian smearing of 0.01 eV extrapolated to zero, and a dipole correction. Spin is collinear, with a free moment. Each site and saddle is converged to 0.03 eV/Å on DFT's own forces, and each saddle's DFT curvature along its path is negative or nearly zero, unless a doubt says otherwise. Forces had an SCF tolerance of 1e-6 eV an atom, which is looser than the default. Each energy had the default, and the program's search for lower electronic states.", "rev-vdW-DF2": "Converged in the same way at its own lattice constant (+0.8%), with a cutoff of 420 eV. Its points began at r²SCAN+rVV10's, and it had no search of its own for other sites or paths.", "PBEsol": "Converged in the same way at its own lattice constant (+0.3%), with a cutoff of 420 eV. Its points began at r²SCAN+rVV10's, and it had no search of its own for other sites or paths.", "HSE06+D3(BJ)": "Single points on r²SCAN+rVV10's structures, at 420 eV, with the search for lower electronic states. D3 has its published weights, under which its coefficients can jump along a path, so the barriers are HSE06's without it. Only each route's highest saddle was repeated.", "search": "The learned potential PET-MAD-S v1.6.0 and then PET-OMat-S v1.0.0, corrected to this case's 38 r²SCAN+rVV10 points, proposed the structures. From 8 unlike places it found 4 sites and traced 5 paths between sites. Exchange with the surface's atoms isn't covered. Every energy here is DFT's, but which sites a saddle joins, and the stability of each point in other directions, rest on that corrected potential.", "left_out": "The energies have no zero-point or thermal part, and no spin–orbit coupling. The cell is neutral, and the surface has no defects but those named."}, "known_errors": ["Against 87 measured barriers on flat faces, mostly of metals, r²SCAN+rVV10's median error is 26% (0.08 eV), more often too high than too low, which misses our mark of 20%. Between cases that share an adatom or a substrate and differ by over 0.1 eV, it has the right order in 169 of 186 pairs, with a mean error of 47% of the mean difference. The measurements have errors too, and those of different laboratories sometimes differ severalfold. Only 9 of them aren't on metals (Ge(001), Si(001), TiO2(110), graphene), and there the median error is 31% (0.09 eV), or 26% in PBEsol.", "Against 26 measured adsorption energies of metal atoms, nearly all on metals, r²SCAN+rVV10's median error is 26% (0.53 eV; always guessing the measured median gives 15%), and it binds too strongly in 21. That misses our mark of 10%.", "A harder search from other starts, begun on another potential, was made for 10 random cases of this sort. It changed 1 of 8 barriers by over 0.03 eV (+0.03 eV), and 1 more had a value in only one of the searches. Rearranged structures are only met by chance, and it met one over 0.1 eV below the usual search's lowest in none of those cases. In one its lowest site was 0.4 eV (15%) higher.", "In 5 random cases on sheets, a wider cell changed barriers by a mean of 0.01 eV (2% of their mean size) and at most 0.02 eV, and adsorption energies by a mean of 0.03 eV (1% of their mean size) and at most 0.08 eV. In 1 case the larger cell gave no barrier."], "meanings": "An adsorption energy is from the clean slab and the free atom, and is negative where the atom binds. A barrier for hopping is the highest saddle on the lowest route that was found from the adatom's lowest site to a copy of it, less that site's energy. A structure counts as rearranged, and not as a site, if an atom of the slab has left its place, or if the adatom lies over 2 Å below where it would touch the slab from above (by covalent radii).", "doubts": ["Some of these results are doubtful; see the notes after them."], "energies_eV": {"adsorption energy": {"r²SCAN+rVV10": -4.208, "rev-vdW-DF2": -4.157, "PBEsol": -4.534, "HSE06+D3(BJ)": -4.339}, "adsorption energy in the rearranged structure": {"r²SCAN+rVV10": -5.501}}, "not_found": ["r²SCAN+rVV10 has no barrier for hopping in the easiest direction, as the paths that were tried lead down into a rearranged structure."], "agreement_between_methods": ["The adsorption energy spans 0.377 eV among these 4 methods, or 9% of their mean size.", "They agree on the sign of each energy that more than one of them gives."], "sites_and_saddles_in_r²SCAN+rVV10": {"lowest site": {"nearest_neighbours_A": "1 S at 1.77, 1 S at 1.82, 1 Pt at 1.97", "height_over_the_clean_slab's_outermost_atom_A": 0.13, "most_displaced_atom_of_the_slab": "S, by 0.76 Å", "adatom's_Bader_charge_e": 1.5, "adatom's_Hirshfeld_moment_muB": 0.0, "cell's_moment_muB": 1.0, "highest_filled_and_lowest_empty_level_at_the_sampled_k_points_from_the_vacuum_eV": {"r²SCAN+rVV10": [-5.45, -4.8], "HSE06+D3(BJ)": [-5.82, -4.53]}, "atoms_around_the_adatom_A": "B 0.00 0.00 0.00; S 1.09 1.32 0.45; S -0.66 -1.65 0.35; Pt -1.28 -0.04 -1.50; Pt 2.48 0.07 -1.19; S 0.71 -0.94 -2.51; S -3.00 0.98 -0.26; S 2.54 -2.00 -0.01; Pt 0.71 -2.95 -1.23; Pt 0.67 3.09 -1.19; S -1.04 2.03 -2.50; S 2.41 2.08 -2.47"}, "rearranged structure": {"energy_over_the_lowest_site_eV": -1.293, "nearest_neighbours_A": "1 S at 1.94, 2 S at 1.97, 1 Pt at 2.08", "height_over_the_clean_slab's_outermost_atom_A": -0.64, "most_displaced_atom_of_the_slab": "Pt, by 1.48 Å, with its neighbours 1 B at 2.08, 2 S at 2.29, 1 S at 2.34 Å", "adatom's_Bader_charge_e": 1.39, "adatom's_Hirshfeld_moment_muB": 0.0, "cell's_moment_muB": 1.0, "highest_filled_and_lowest_empty_level_at_the_sampled_k_points_from_the_vacuum_eV": {"r²SCAN+rVV10": [-5.89, -5.38]}, "atoms_around_the_adatom_A": "B 0.00 0.00 0.00; S 1.60 0.92 0.62; S -1.62 0.92 0.62; S -0.02 -1.87 0.62; Pt 0.12 0.07 -2.08; S -1.91 -1.10 -2.06; S 1.96 -1.28 -2.10; S -0.13 2.34 -2.10; Pt 3.44 -0.06 -0.62; Pt 1.67 3.01 -0.62; Pt -3.48 -0.02 -0.62; Pt -1.76 -3.00 -0.62; Pt -1.78 3.03 -0.57; Pt 1.74 -3.06 -0.57; S -0.03 4.04 0.67; S 3.49 -2.05 0.67; S -3.52 -2.03 0.64"}}, "clean_surface": {"band_edges_on_a_Γ_centred_3x3_mesh_from_the_vacuum_eV": {"r²SCAN+rVV10": [-6.68, -4.6], "HSE06+D3(BJ)": [-7.04, -4.33]}, "the_same_at_the_k_points_of_the_adatom's_runs,_which_can_miss_the_edges": {"r²SCAN+rVV10": [-6.68, -4.6], "HSE06+D3(BJ)": [-7.08, -4.33]}}, "free_atom": {"moment_muB": {"r²SCAN+rVV10": 1.0, "rev-vdW-DF2": 1.0, "PBEsol": 1.0, "HSE06+D3(BJ)": 1.0}}, "notes_on_the_results": {"doubts": ["The search met a structure in which the atom has gone beneath the surface, or displaced or reacted with its atoms, and which is 1.29 eV lower in r²SCAN+rVV10. So any barriers are those of a metastable adatom, and the barrier to that structure, which wasn't calculated, may be lower."]}, "run_times": ["r²SCAN+rVV10 scan of a sheet's lattice constant in the DFT code (3 atoms): 19 s on 8 vCPUs (AMD EPYC).", "r²SCAN+rVV10 relaxation of a clean slab (48 atoms): 124 s on 16 vCPUs (AMD EPYC).", "search for sites and paths on the learned potential PET-MAD-S v1.6.0 (49 atoms): 117 s on 8 vCPUs (AMD EPYC).", "r²SCAN+rVV10 single points that steer the search in the DFT code, 8 runs (49 atoms): 9 to 32 s each on one H100.", "search for sites and paths on the learned potential PET-OMat-S v1.0.0, corrected to the DFT points so far, 2 runs (49 atoms): 924 to 1,477 s each on 8 vCPUs (AMD EPYC, Intel Xeon).", "search for sites and paths on the learned potential PET-OMat-S v1.0.0, corrected to the DFT points so far (49 atoms): 1,368 s on 16 vCPUs (AMD EPYC).", "r²SCAN+rVV10 points that settle a minimum, and its search for lower states, in the DFT code, 2 runs (49 atoms): 48 to 66 s each on one H100.", "r²SCAN+rVV10 points that settle a saddle, and its search for lower states, in the DFT code, 2 runs (49 atoms): 49 to 106 s each on one H100.", "r²SCAN+rVV10 single point of a clean slab, with the search for lower states, in the DFT code (48 atoms): 245 s on 16 vCPUs (AMD EPYC 9755).", "r²SCAN+rVV10 states of a free atom in the DFT code (1 atoms): 679 s on 8 vCPUs (AMD EPYC).", "r²SCAN+rVV10 single point of a clean slab, for its band edges, in the DFT code (48 atoms): 8 s on one H100.", "rev-vdW-DF2 scan of a sheet's lattice constant in the DFT code (3 atoms): 51 s on 8 vCPUs (Intel Xeon).", "rev-vdW-DF2 relaxation of a clean slab, 2 runs (48 atoms): 15 to 245 s each on 16 vCPUs (Intel Xeon).", "rev-vdW-DF2 single point of a clean slab, with the search for lower states, in the DFT code (48 atoms): 75 s on 16 vCPUs (AMD EPYC 9755).", "rev-vdW-DF2 states of a free atom in the DFT code (1 atoms): 83 s on 8 vCPUs (AMD EPYC).", "rev-vdW-DF2 points that settle a minimum, and its search for lower states, in the DFT code (49 atoms): 46 s on one H100.", "PBEsol scan of a sheet's lattice constant in the DFT code (3 atoms): 34 s on 8 vCPUs (Intel Xeon).", "PBEsol relaxation of a clean slab, 2 runs (48 atoms): 13 to 53 s each on 16 vCPUs (AMD EPYC, Intel Xeon).", "PBEsol single point of a clean slab, with the search for lower states, in the DFT code (48 atoms): 61 s on 16 vCPUs (AMD EPYC 9755).", "PBEsol states of a free atom in the DFT code (1 atoms): 43 s on 8 vCPUs (AMD EPYC).", "PBEsol points that settle a minimum, and its search for lower states, in the DFT code (49 atoms): 31 s on one H100.", "HSE06+D3(BJ) single point of a clean slab, with the search for lower states, in the DFT code (48 atoms): 33 s on one H100.", "HSE06+D3(BJ) states of a free atom in the DFT code (1 atoms): 96 s on 8 vCPUs (AMD EPYC).", "HSE06+D3(BJ) single point of a clean slab, for its band edges, in the DFT code (48 atoms): 9 s on one H100.", "HSE06+D3(BJ) single points, with the search for lower states, in the DFT code (49 atoms): 29 s on one H100."]}